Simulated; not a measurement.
{"formula": "Cs2WSe4", "space_group": "Pnma", "property": "refractive index and optical absorption", "method": {"name": "r²SCAN+rVV10 by independent particles, moved to HSE06's gap, without excitons, local fields, phonons or spin–orbit coupling", "program": "dft", "known_error": "In our tests on 54 crystals with direct gaps over 1.2 eV, it missed the refractive index measured below the gap by 3% on average, while Abbe numbers were about a quarter too high, and absorption near the edge was often only half the measured."}, "notes": ["If p, d or f levels of W form a band edge, spin–orbit coupling mixes them, which can brighten a weak or forbidden transition, though not one that parity forbids, and can shrink the spread between polarisations.", "The onsets share the error of HSE06's gap. In our tests on 150 semiconductors to which it gave 1 to 4 eV, HSE06 missed the measured gap by 0.3 eV on average, and was up to about 1 eV too narrow in ionic ones.", "The remaining notes are on the crystal's structure and ground state.", "The gap in r²SCAN+rVV10 is typically 20 to 30% too narrow, by our tests."], "structure": {"cell": {"a": 10.355, "b": 7.457, "c": 13.093}, "sites": [["Cs", "4c", 0.041, 0.25, 0.1624], ["Cs", "4c", 0.3403, 0.25, 0.8954], ["W", "4c", 0.249, 0.25, 0.5789], ["Se", "4c", 0.2087, 0.25, 0.405], ["Se", "4c", 0.4701, 0.25, 0.6114], ["Se", "8d", 0.1555, 0.5014, 0.6509]], "relaxed_in": "r²SCAN+rVV10", "starting_structure": "a calculated one from the Open Quantum Materials Database"}, "values": {"refractive_index_at_long_wavelengths": 2.32, "electronic_permittivity": 5.4, "refractive_index_at_589_nm": 2.67, "refractive_index_at_589_nm_by_polarisation": {"along a": 2.62, "along b": 2.7, "along c": 2.7}, "birefringence_at_long_wavelengths": 0.028, "birefringence_at_589_nm": 0.082, "abbe_number": null, "onset_of_direct_absorption_at_1_per_μm_eV": 2.39, "onset_above_band_gap_eV": 0.13, "onset_of_direct_absorption_at_10_per_μm_eV": 2.58, "direct_absorption_at_589_nm_per_μm": 0, "efficiency_of_an_ideal_solar_cell_0.5_μm_thick_by_direct_absorption_percent": 14.4}, "ground_state": {"method": "r²SCAN+rVV10", "program": "dft", "energy_above_hull_meV_per_atom": 0, "magnetic_order": "none"}, "notes_on_the_results": {"notes": ["Every transition is moved up by 0.48 eV, which makes the least direct gap 2.26 eV, as in HSE06. That is also its band gap.", "The transition across r²SCAN+rVV10's least direct gap, at Γ, is forbidden or nearly so: its Kane energy 2|p|²/m is under 0.01 eV. The first transition at that point whose mean Kane energy is 1 eV or more lies 0.41 eV higher.", "Some polarisation reaches 1 per μm at 2.33 eV, and at 2.54 eV all of them do, a spread of 0.21 eV. By axis, it is first reached at 2.54 eV along a, 2.33 eV along b and 2.41 eV along c.", "Up to 9 eV, the mean ε₂, smoothed by 0.1 eV, has peaks of 6.3 at 2.8 eV, 7.2 at 4.2 eV, 3.4 at 5.2 eV and 4.8 at 6.9 eV.", "The mean index rises by 0.7220 from 656 to 486 nm, for an Abbe number of 2.3, which doesn't count, since the crystal absorbs at or near those wavelengths.", "Sunlight (AM1.5G) offers 9.5 mA/cm² above the band gap of 2.26 eV, of which a film 500 nm thick on a mirror, with no reflection at its front, absorbs 8.0. With only the radiative loss of a perfect absorber with that gap, a film's efficiency would be 14.4%."]}, "run_times": {"this_property": ["HSE06 single point with band energies (28 atoms, 4 k-points, bands at 6 k-points): 53 s on 32 vCPUs (AMD EPYC).", "r²SCAN+rVV10 single point with independent-particle optics (28 atoms, 24 k-points, 383 bands, k·p interpolation between the k-points): 66 s on 16 vCPUs (AMD EPYC).", "r²SCAN+rVV10 single point with independent-particle optics (28 atoms, 24 k-points, 1 k-point for the optics, 77 empty bands): 49 s on 16 vCPUs (AMD EPYC).", "Together these used 59 vCPU-minutes."]}}